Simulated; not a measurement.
{"formula": "V3Cr3Ga2", "space_group": "Pmm2", "property": "Bader charges", "method": {"name": "r²SCAN, with Bader's analysis of the density", "program": "our DFT code", "known_error": "In our tests on over 100 crystals, our DFT code's and VASP's mean charges of an element differed by 0.01 e in the median, and by about 0.3 e at most, in perchlorates, where our DFT code's match a calculation with all the electrons."}, "notes": ["Sites are numbered by element in the order of the structure's list, and are given only where an element's atoms differ by 0.05 e or more.", "A Bader charge is not an oxidation state: in a salt it's usually smaller, and in an alloy it also counts how the atoms share the space.", "Our own script averages the atoms' charges, and gives any maximum of the density on a bond between two like atoms of a non-metal or metalloid to those atoms.", "Electrons between the atoms, as in an electride, count as an atom's unless the density has a maximum there.", "The remaining notes are on the crystal's structure and ground state.", "r²SCAN puts the magnetic metals Cr, Fe and Co too low in energy beside many of their compounds, so one that has been made can seem unstable, most of all where that element is among its competing phases.", "r²SCAN can give a metal moments that are too large, or that the real one lacks, and can choose the wrong order.", "r²SCAN's large moments on Cr made several metals' volumes over 5% too large in our tests."], "caution": "The crystal's structure or ground state is in some doubt; see the notes after the results.", "values": {"mean_charges_e": {"V": 0.5, "Cr": 0.14, "Ga": -0.96}, "charges_of_unlike_sites_e": {"V1": 0.56, "V2": 0.47}, "mean_basin_volumes_Å3": {"V": 11.9, "Cr": 13.0, "Ga": 16.6}}, "structure": {"cell": {"a": 4.703, "b": 4.783, "c": 4.793}, "sites": [["V", "1a", 0, 0, 0], ["V", "2f", 0.245, 0.5, 0.2383], ["Cr", "1a", 0, 0, 0.492], ["Cr", "2h", 0.5, 0.2485, 0.7513], ["Ga", "1b", 0, 0.5, 0.7422], ["Ga", "1c", 0.5, 0, 0.2479]], "relaxed_in": "r²SCAN", "starting_structure": "a calculated one from the Open Quantum Materials Database"}, "ground_state": {"method": "r²SCAN", "program": "our DFT code", "energy_above_hull_meV_per_atom": 80, "magnetic_order": "ferrimagnetic", "kind_of_order_is_decided_in_this_method": false}, "notes_on_the_results": {"notes": ["The remaining notes are on the crystal's structure and ground state.", "Another structure of this formula, one from OQMD in space group R32, lies 38 meV per atom below the crystal.", "The magnetic order is undecided, since the lowest states are too close to rank with confidence.", "In its magnetic order, a distortion shifts atoms by up to 0.06 Å, which is averaged out in the structure that is given."]}, "run_times": {"this_property": ["Our DFT code, r²SCAN single point with Bader charges (8 atoms, 880 k-points, spin-polarised): 1.8 min on 16 vCPUs (AMD EPYC)."]}}